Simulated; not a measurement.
{"formula": "SrPb2OsO6", "space_group": "P2_1/c", "property": "magnetic ground state among collinear orders", "method": {"name": "r²SCAN", "program": "dft", "known_error": "On oxides and halides that come out as metals without a U in our tests, it told rightly whether a magnet has a net moment or is an antiferromagnet in 25 of 44, and gave moments to 32 of 38 that have no magnetic order. Its competing phases and elements may have used any of our builds. Put on one zero, their energies agreed within 0.13 meV per atom in nine of ten, but about one magnetic run in fifty ended in another state."}, "notes": ["The moments are spins alone, and a site's is that within a sphere whose radius is about 0.4 of its atom's shortest bond. That holds only a third to three quarters of a 4d or 5d ion's spin.", "A label such as O1 counts that element's sites, in the structure's order.", "The values with spin–orbit coupling rest on a further run, with no atom moved and the spins started along c. All the others leave it out.", "The polarisation is averaged over about 0.1 eV.", "Without a U, r²SCAN can turn an insulating oxide or halide with moments into a metal.", "The magnetic orders were compared without spin–orbit coupling, which is strong on Os, and can change which is lowest.", "r²SCAN can give a metal moments that are too large, or that the real one lacks, and can choose the wrong order."], "caution": "Some of these results are doubtful; see the notes after them.", "values": {"magnetic_order": "ferromagnetic", "kind_of_order_is_decided_in_this_method": true, "net_moment_μB_per_formula_unit": 2.0, "magnetisation_T": 0.15, "site_moments_μB": {"Os": 0.92, "O1": 0.06, "O2": 0.05, "O3": 0.06}, "spin_polarisation_at_fermi_level_percent": 100, "whole_band_gap_of_the_insulating_spin_eV": 1.39, "with_spin_orbit": {"sizes_of_spin_moments_μB": {"Os": 0.87}, "net_spin_moment_μB_per_formula_unit": 1.9}, "without_it_on_the_same_k_points": {"sizes_of_spin_moments_μB": {"Os": 0.92}, "net_spin_moment_μB_per_formula_unit": 2.0}, "list_of_orders": [{"order": "parallel spins", "energy_meV_per_magnetic_atom": 0}, {"order": "spins opposed in half of the Os–Os pairs at 5.61 Å, half at 5.98 Å and none at 6.36 Å", "energy_meV_per_magnetic_atom": 18.3}, {"order": "spins opposed in none of the Os–Os pairs at 5.61 Å, half at 5.98 Å and none at 6.36 Å", "energy_meV_per_magnetic_atom": 29}, {"order": "spins opposed in all of the Os–Os pairs at 5.61 Å, all at 5.98 Å and none at 6.36 Å", "energy_meV_per_magnetic_atom": 33}]}, "structure": {"cell": {"a": 5.606, "b": 6.364, "c": 10.115, "beta": 123.24}, "sites": [["Sr", "2a", 0, 0, 0], ["Pb", "4e", 0.2188, 0.0514, 0.7234], ["Os", "2d", 0.5, 0, 0.5], ["O", "4e", 0.1861, 0.1583, 0.4831], ["O", "4e", 0.2574, 0.7394, 0.9313], ["O", "4e", 0.3699, 0.0659, 0.2833]], "relaxed_in": "r²SCAN", "starting_structure": "a calculated one from the Alexandria database"}, "ground_state": {"method": "r²SCAN", "program": "dft", "energy_above_hull_meV_per_atom": 29}, "notes_on_the_results": {"notes": ["By their coarse meshes of k-points, the list's energies can be several meV off.", "This is the lowest state found from ten collinear starts. The list's distances and energies, per Os, are from rougher runs with fewer k-points, on the structure relaxed from parallel spins. With the two compared states relaxed and with the full k-points, the best other state of short period (spins opposed in all of the pairs at 5.61 Å, all at 5.98 Å and none at 6.36 Å) lies 28 meV per Os higher. An order that turns over less often, as with two layers up and two down, or unevenly, as with one spin in four, lies closer to parallel spins, at +17.8 meV per Os with the full k-points, but isn't counted as the best other state. At least one more order whose period is longer than the shortest in its direction lies closer too, and isn't counted either. The list leaves out further states, from +41 up.", "It is a half-metal, with its gap in the minority spin."]}}